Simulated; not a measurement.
{"formula": "CeFeSi2", "space_group": "P-1", "property": "magnetic moments under pressure", "method": {"name": "r²SCAN, from cells of slightly less and more volume with the shape and atoms relaxed, at 0 K", "program": "dft", "known_error": "In our tests of r²SCAN on three strongly magnetic metals, the net moment's fall with pressure was within 12% of the measured one in two of them, but three times too small in YFe₂, and in 29 crystals whose d ln m/d ln V was 1 or more, another meta-GGA found no magnetic order in half, and typically differed by a factor of two in the rest."}, "notes": ["The remaining notes are on the crystal's structure and ground state.", "r²SCAN leaves the 4f electron of trivalent Ce at the Fermi level, which can make an insulator a metal. A partly filled 4f shell has several states in r²SCAN, and a calculation can end in one that is up to 0.1 eV per atom above the lowest.", "r²SCAN can give a metal moments that are too large, or that the real one lacks, and can choose the wrong order."], "structure": {"cell": {"a": 4.044, "b": 4.317, "c": 8.089, "alpha": 75.62, "beta": 89.85, "gamma": 89.85}, "sites": [["Ce", "2i", 0.2484, 0.3876, 0.2079], ["Fe", "2i", 0.2504, 0.1132, 0.6118], ["Si", "2i", 0.2501, 0.0484, 0.9063], ["Si", "2i", 0.2496, 0.6744, 0.5029]], "relaxed_in": "r²SCAN", "starting_structure": "a calculated one from the Materials Project"}, "values": {"log_moment_slope_with_log_volume": 5.69, "hydrostatic_bulk_modulus_GPa": 87.9}, "ground_state": {"method": "r²SCAN", "program": "dft", "energy_above_hull_meV_per_atom": 0, "magnetic_order": "antiferromagnetic"}, "notes_on_the_results": {"notes": ["With 2% less and more volume (steps of 0.02 in ln V), and the shape and atoms relaxed, in the same magnetic order, the pressure changes by +1.85 and −1.67 GPa, which is a bulk modulus of 87.9 GPa. Each 1% of volume changes a by 0.27%, b by 0.31% and c by 0.40%, and the angles too.", "The integral of the spin density's size, which is 0.58 μB per atom, changes by −12.07% when squeezed and by +10.71% when stretched, so d ln m/d ln V is 5.69.", "The remaining notes are on the crystal's structure and ground state.", "The crystal's structure is within 0.1 Å of space group P2_1/m.", "The crystal's relaxation began in space group Cmcm with 8 atoms in the primitive cell, and didn't keep that symmetry.", "Against the structure on which the magnetic orders were first compared, the lowest one's relaxation shifts atoms by up to 0.35 Å."]}, "run_times": {"this_property": ["r²SCAN relaxation in a fixed cell, 9 runs (16 atoms, 360 k-points, spin-polarised): from 10 min (2 steps) to 14 min (5 steps) on 16 vCPUs (AMD EPYC), summing to 1.8 h."]}}